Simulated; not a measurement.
{"formula": "Cs4FeSe4", "space_group": "P4_2/nmc", "property": "electric field gradients and quadrupole couplings", "method": {"name": "r²SCAN+rVV10", "program": "dft", "known_error": "In our tests on 74 crystals, none a known magnet or with a U, 83 quadrupole couplings lay typically 10% from the measured ones, but small ones can be far off, and in four salts with nearly degenerate d orbitals Fe's Mössbauer splittings were mostly 1.6 to 3 times too large."}, "notes": ["The gradients are for atoms at rest. Vzz is the tensor's principal value of largest size. A coupling is the size of eQVzz/h, for the isotope's tabulated quadrupole moment Q (Stone, IAEA, INDC(NDS)-0833, 2021).", "The gradients are those of the magnetic state, whose order, uneven filling of the orbitals or slight distortion can give a site a gradient or an asymmetry that the structure's symmetry forbids. Where it makes a site's atoms differ, the largest is given. An NQR line leaves out the hyperfine field of that order, which would split it.", "The remaining notes are on the crystal's structure and ground state.", "r²SCAN+rVV10 can choose the wrong magnetic order, or give one to a crystal that really has none."], "caution": "The crystal's structure or ground state is in some doubt; see the notes after the results.", "structure": {"origin_choice": 2, "cell": {"a": 9.906, "c": 7.222}, "sites": [["Cs", "8g", 0.25, 0.0264, 0.5977], ["Fe", "2a", 0.75, 0.25, 0.75], ["Se", "8g", 0.25, 0.5456, 0.0891]], "relaxed_in": "r²SCAN+rVV10", "starting_structure": "a calculated one from the Alexandria database"}, "values": {"sites": {"Cs": {"Vzz_1e21_V_per_m2": 6.02, "asymmetry": 0.17, "Vzz_axis": "at 41° to its shortest bond (to Se)", "isotope": "133Cs", "quadrupole_coupling_size_MHz": 0.499, "highest_NQR_line_MHz": 0.107}, "Fe": {"Vzz_1e21_V_per_m2": 1.31, "asymmetry": 0.0}, "Se": {"Vzz_1e21_V_per_m2": 19.2, "asymmetry": 0.42}}}, "ground_state": {"method": "r²SCAN+rVV10", "program": "dft", "energy_above_hull_meV_per_atom": 77, "magnetic_order": "ferromagnetic"}, "notes_on_the_results": {"notes": ["The remaining notes are on the crystal's structure and ground state.", "Calculated moments can open a gap as narrow as this crystal's in one that is really a metal, as r²SCAN's do in TaSe₂, though a real gap may also be wider."]}, "run_times": {"this_property": ["r²SCAN+rVV10 single point with electric field gradients (18 atoms, 64 k-points, spin-polarised): 94 s on 16 vCPUs (Intel Xeon)."]}}